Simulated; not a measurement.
{"formula": "Ba3As14", "space_group": "P2_1/c", "property": "point defect", "of": {"defect": "Ge on As's site", "site": ["As", "4e", 0.2932, 0.5031, 0.1855]}, "method": {"name": "DD-RSH-CAM supercell at one k-point, with the atoms held where r²SCAN+rVV10 left them after a search in PBEsol, and corrected for its size", "program": "VASP 6.6.1, with our DFT code for the band gap and the permittivities, and pydefect 0.10.1 for the correction", "known_error": "Four deep acceptors' levels were 0.4 to 1.2 eV deeper than measured."}, "notes": ["VASP then ran DD-RSH-CAM on four of the defect's structures and on the perfect cell, with the atoms held. Those are the states that were stable in r²SCAN or might become so, and the hybrid hasn't tested any other charge. The valence-band top is the perfect cell's highest level, moved by r²SCAN's step from its k-point to the true top, and the gap of 1.8 eV is DD-RSH-CAM's by our DFT code. DD-RSH-CAM's share of exact exchange falls from 100% at short range to 10% at long range, which is the inverse of the crystal's electronic permittivity, and is half way between at 0.4 Å.", "Only the nearest neighbours are listed, so longer bonds may be left out.", "The remaining notes are on the crystal's structure and ground state.", "The gap in r²SCAN+rVV10 is typically 20 to 30% too narrow, by our tests."], "values": {"host_band_gap_eV": 1.82, "stable_charges": [1, -1], "transition_levels": [{"charges": "+1/-1", "above_valence_band_eV": 0.53, "below_conduction_band_eV": 1.29}]}, "structure": {"cell": {"a": 6.866, "b": 13.671, "c": 12.18, "beta": 124.09}, "sites": [["Ba", "2a", 0, 0, 0], ["Ba", "4e", 0.1816, 0.1565, 0.3742], ["As", "4e", 0.0409, 0.1437, 0.639], ["As", "4e", 0.2587, 0.2213, 0.1322], ["As", "4e", 0.2932, 0.5031, 0.1855], ["As", "4e", 0.3155, 0.079, 0.8724], ["As", "4e", 0.3438, 0.7183, 0.7202], ["As", "4e", 0.3539, 0.686, 0.5265], ["As", "4e", 0.3899, 0.5595, 0.8238]], "relaxed_in": "r²SCAN+rVV10", "starting_structure": "a measured one from the Crystallography Open Database"}, "ground_state": {"method": "r²SCAN+rVV10", "program": "our DFT code", "energy_above_hull_meV_per_atom": 0, "magnetic_order": "none"}, "notes_on_the_results": {"notes": ["Charges from +1 to −1 were calculated, in a supercell of 68 atoms whose images lie 12.2 Å apart. There, at one mean-value k-point, away from Γ, VASP relaxed 13 defect structures with PBEsol, and then, with r²SCAN+rVV10, the best at each charge that the defect held. A relaxation stops, often at its first step in the second functional, once it is predicted to gain under 4 meV more in the first or 8 meV in the second, and that gain is counted. One that runs out of steps may have up to 50 meV left. The size correction (after Kumagai and Oba) uses a static permittivity of 13.7 to 18.0 by axis. Of three sites it is on the one that is lowest at a charge of −1, by 0.01 and 0.58 eV in PBEsol. Its other charges were started only there, and on another site its levels may differ. Of the seven sites that As has, only three were calculated.", "As the Fermi level rises through the gap, the defect's charge goes from +1 to −1. (+1/−1) lies 0.53 eV above the valence-band top and 1.29 eV below the conduction-band bottom. It takes more than one electron at once (negative U), and there the charge 0 lies 0.10 eV higher.", "Counting from the valence-band top, the study from r²SCAN+rVV10's energies, in HSE06's gap of 1.8 eV, has (+1/−1) at 0.40 eV. That puts (+1/−1) 1.35 eV below HSE06's conduction-band bottom.", "At a charge of −1, it has 3 As at 2.43 to 2.56 Å, where As had 3 As at 2.40 to 2.50 Å. At a charge of +1, it has 3 As at 2.41 to 2.52 Å, where As had 3 As at 2.40 to 2.50 Å, and 2 As atoms have moved 0.7 to 0.9 Å off their sites."]}, "run_times": {"this_property": ["Our DFT code, r²SCAN DFPT permittivity and Born charges with their ground state (34 atoms, 36 k-points, 60-point k-mesh for the density and further k-points of its own for the field's response): 8.8 min on 16 vCPUs (AMD EPYC).", "Our DFT code, RPA@r²SCAN dielectric matrix at one q-point with its ground state (34 atoms, 2 k-points, 3,949 empty bands, 100 eV screening cutoff): 9.8 min on 16 vCPUs (AMD EPYC).", "Our DFT code, DD-RSH-CAM single point (34 atoms, 6 k-points): 3.8 min on 32 vCPUs (AMD EPYC).", "Our DFT code, DD-RSH-CAM's screened stand-in single point with band energies (34 atoms, 6 k-points, bands at 6 k-points): 8.8 min on 32 vCPUs (AMD EPYC).", "Our DFT code, r²SCAN single point (34 atoms, 12 k-points): 34 s on 4 vCPUs (AMD EPYC).", "Our DFT code, r²SCAN single point (34 atoms, 54 k-points): 30 s on 16 vCPUs (AMD EPYC).", "Our DFT code, r²SCAN single point with band energies, 3 runs (34 atoms, 12 k-points): from 56 s (bands at 49 k-points) to 66 s (bands at 55 k-points) on 16 vCPUs (AMD EPYC), summing to 3.1 min.", "Our DFT code, HSE06 single point with band energies (34 atoms, 6 k-points, bands at 6 k-points): 6.6 min on 32 vCPUs (AMD EPYC).", "Our DFT code, r²SCAN single point with band energies (34 atoms, 24 k-points, bands at 4 k-points): 23 s on 16 vCPUs (AMD EPYC).", "Our DFT code, r²SCAN DFPT Γ-point phonons, permittivity and Born charges with their ground state (34 atoms, 36 k-points, 60-point k-mesh for the density and further k-points of its own for the field's response): 13 min on 16 vCPUs (AMD EPYC).", "pydefect, finite-size charge corrections, 33 runs: 2 to 4 s each on 4 vCPUs (AMD EPYC), summing to 87 s.", "Its runs, timed or not, include those on the perfect crystal, and the semilocal search for the defect's structures."]}}